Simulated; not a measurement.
{"formula": "RuRhPt", "space_group": "I4mm", "property": "orbital make-up of the electronic states", "method": {"name": "r²SCAN, with Löwdin's projections of the states", "program": "our DFT code", "known_error": "In our tests on 61 crystals, our DFT code and VASP agreed within 0.05 eV on a centre and 1 point on a share nine times in ten, but another choice of orbitals often changes a share by 10 to 60% of itself, and typically moves a centre by 0.1 eV, or by 0.3 for an early metal's d and 0.7 for a metal's p."}, "notes": ["Our DFT code projects the states on free atoms' orbitals, made orthogonal by Löwdin's method, and our own script averages over energy, so counts and shares are approximate.", "A shell's centre is the mean energy of the middle 80% of its filled states, over all its element's atoms, and its marks are the means around their 10% and 90% points. Its count includes its share of the bonds, so a formally empty shell has one too.", "Energies are from the Fermi level, and states are counted down to −12 eV. A shell may have gaps between its marks, so its centre is a mean and needn't be a level. Weight in a distant band can pull a mark far out, and the centre too.", "Densities of states are of both spins, and are converged to about 5%, except beside narrow peaks and in dips. Those at the Fermi level are averaged over about 0.1 eV, so beside a steep edge they take in its tail.", "The rest of the states lies in shells that aren't named, such as most elements' outer s, or in no orbital, as between the atoms. Most metals' empty p shells aren't projected on, so their neighbours' counts and shares take in part of that weight.", "These states are calculated without spin–orbit coupling, which would split Pt 5d."], "structure": {"cell": {"a": 2.704, "c": 11.62}, "sites": [["Ru", "2a", 0, 0, 0], ["Rh", "2a", 0, 0, 0.3467], ["Pt", "2a", 0, 0, 0.6689]], "relaxed_in": "r²SCAN", "starting_structure": "a calculated one from the Alexandria database"}, "values": {"filled_shells": {"Ru 4d": {"electrons_per_atom": 7.1, "centre_eV": -3.27, "lower_mark_eV": -6.0, "upper_mark_eV": -0.7}, "Rh 4d": {"electrons_per_atom": 8.1, "centre_eV": -3.23, "lower_mark_eV": -5.8, "upper_mark_eV": -0.9}, "Pt 5d": {"electrons_per_atom": 8.8, "centre_eV": -3.96, "lower_mark_eV": -6.3, "upper_mark_eV": -1.3}}, "states_at_the_fermi_level_per_eV_per_atom": 0.86, "mean_states_per_eV_per_atom_in_ranges_from_the_fermi_level": {"−1.5 to 0 eV": 1.02, "−0.3 to 0 eV": 0.9, "0 to 0.3 eV": 1.03, "0 to 1.5 eV": 1.08}, "shares_at_the_fermi_level_percent": {"Ru 4d": 41, "Rh 4d": 31, "Pt 5d": 21, "the rest": 7}, "states_at_the_fermi_level_per_eV_per_atom_of_its_element": {"Ru 4d": 1.05, "Rh 4d": 0.8, "Pt 5d": 0.54}}, "ground_state": {"method": "r²SCAN", "program": "our DFT code", "energy_above_hull_meV_per_atom": 8, "magnetic_order": "none"}, "notes_on_the_results": {"notes": ["Within 1.5 eV of the Fermi level the density of states, per eV and atom and averaged over about 0.1 eV, is highest (1.82) at +0.55 eV. It stays above half of that from +0.08 to +1.03 eV. Within 1.5 eV of the Fermi level it is lowest (0.31) at the upper end of that range."]}, "run_times": {"this_property": ["Our DFT code, r²SCAN single point with density of states (3 atoms, 13×13×13 k-mesh, 25×25×25 k-mesh for the density of states): 55 s on 4 vCPUs (AMD EPYC)."]}}